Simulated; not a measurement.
{"formula": "Tl2S", "space_group": "R3", "property": "the band gap in LAK, TASK, mTASK or HLE17, semilocal stand-ins for a hybrid", "method": {"name": "a meta-GGA made for gaps, starting from the crystal as relaxed in r²SCAN+rVV10", "program": "VASP 6.6.1", "settings": {"functional": "mTASK"}, "run_in": "mTASK", "in_general": "Each meta-GGA is self-consistent on the ground state's structure and magnetic order, without spin–orbit coupling. Against measured gaps, our mean signed errors for s–p semiconductors and for insulators over 4.5 eV were: TASK +0.1 and −0.5 eV, mTASK +0.4 and +0.5, LAK −0.2 and −2.4, HLE17 −0.3 and −1.7, and r²SCAN −0.6 and −2.5. All were low for oxides with empty d shells, and TASK averaged −0.7 in oxides and fluorides. VASP gives the levels, and our own scripts find the band edges. Any check in GPAW calls Libxc through a wrapper of our own for LAK and HLE17, and makes some of its PAW files afresh.", "caveats": ["With Tl, Pb or Bi, mTASK's gaps lay 1.0 eV over the measured ones on average in our six tests, partly for want of spin–orbit coupling."]}, "notes": ["With Tl, Pb or Bi, mTASK's gaps lay 1.0 eV over the measured ones on average in our six tests, partly for want of spin–orbit coupling."], "structure": {"cell": {"a": 12.185, "c": 18.175}, "sites": [["Tl", "9b", 0.0758, 0.8754, 0], ["Tl", "9b", 0.0918, 0.5611, 0.9788], ["Tl", "9b", 0.0926, 0.5666, 0.3093], ["Tl", "9b", 0.197, 0.4231, 0.8488], ["Tl", "9b", 0.202, 0.0775, 0.8268], ["Tl", "9b", 0.2041, 0.0809, 0.4933], ["S", "3a", 0, 0, 0.1147], ["S", "3a", 0, 0, 0.3818], ["S", "3a", 0, 0, 0.7142], ["S", "9b", 0.0021, 0.6601, 0.1021], ["S", "9b", 0.0074, 0.3413, 0.7239]], "relaxed_in": "r²SCAN+rVV10", "starting_structure": "a measured one from the Crystallography Open Database"}, "values": {"band_gap_in_mTASK_in_eV": 1.94, "excess_of_the_least_direct_gap_over_the_band_gap_in_mTASK_in_eV": 0.22}, "notes_on_the_results": {"notes": ["Band gap in mTASK, by VASP, on the structure that r²SCAN+rVV10 gave: 1.94 eV, indirect, from Γ to the zone-boundary point k = (0, 0.5, 1). The least direct gap is 2.16 eV, at a point near k = (0.11, 0.16, 0.4). Here k is in the reciprocal axes of the conventional cell.", "Band gap in r²SCAN+rVV10 itself, by our DFT code in the ground state: 1.16 eV, indirect, from Γ to a point near k = (0.15, 0.26, 0.78)."]}, "run_times": {"this_calculation": ["VASP, mTASK ground state and band-edge search (27 atoms, 3×3×3 k-mesh): 69 min on 16 vCPUs (Intel Xeon)."]}}